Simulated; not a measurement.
{"formula": "Au4GaBi5", "space_group": "C2/m", "property": "relaxed structure and formation energy", "method": {"name": "r²SCAN+rVV10", "program": "our DFT code"}, "notes": ["The values with spin–orbit coupling rest on a further run, with no atom moved. All the others leave it out. In our tests on six compounds, our DFT code and VASP differed by 0.01 eV per atom on average in the coupling's effect on the formation energy.", "The hull is built from a list of measured and predicted phases of these elements, in the same method. Most of those were relaxed by a learned potential and then loosely by DFT, which in a few left the potential's cell as it was.", "In our tests the cohesive energies of 22 transition metals missed by 0.4 eV per atom on average, and a compound carries its elements' errors in proportion.", "Without spin–orbit coupling, which lowers free atoms of Tl, Pb, Bi and Po, the cohesive energy is too high.", "The states at the Fermi level are averaged over about 0.1 eV.", "A label such as Au1 counts that element's sites, in the structure's order.", "The formation energy is relative to fcc Au, α-Ga and rhombohedral Bi.", "Our list of phases has no other structure of this formula, so none was compared."], "structure": {"cell": {"a": 16.552, "b": 4.23, "c": 7.241, "beta": 88.25}, "sites": [["Au", "4i", 0.1545, 0, 0.8849], ["Au", "4i", 0.4844, 0, 0.2093], ["Ga", "2a", 0, 0, 0], ["Bi", "2c", 0, 0, 0.5], ["Bi", "4i", 0.3274, 0, 0.3901], ["Bi", "4i", 0.3368, 0, 0.8473]], "relaxed_in": "r²SCAN+rVV10", "before_relaxation": {"source": "a calculated one from the Alexandria database", "space_group": "C2/m", "cell": {"a": 16.555, "b": 4.29, "c": 7.433, "beta": 94.86}, "sites": [["Au", "4i", 0.1531, 0, 0.9048], ["Au", "4i", 0.4858, 0, 0.2076], ["Ga", "2a", 0, 0, 0], ["Bi", "2c", 0, 0, 0.5], ["Bi", "4i", 0.3287, 0, 0.3697], ["Bi", "4i", 0.3321, 0, 0.8218]]}}, "values": {"formation_energy_eV_per_atom": 0.043, "energy_above_hull_meV_per_atom": 89, "cohesive_energy_eV_per_atom": 3.06, "band_gap_eV": 0.0, "states_at_fermi_level_per_eV_per_atom": 0.4, "unenhanced_sommerfeld_coefficient_mJ_per_K2_per_mol_of_atoms": 0.94, "density_g_per_cm3": 12.47, "volume_Å3_per_atom": 25.34, "magnetic_order": "none", "formation_energy_with_spin_orbit_eV_per_atom": 0.053, "band_gap_with_spin_orbit_eV": 0.0, "states_at_fermi_level_with_spin_orbit_per_eV_per_atom": 0.35, "dimensions_of_bonding": 3, "is_polar": false, "nearest_neighbours_Å": {"Au–Ga": 2.61, "Au–Bi": 2.87}, "neighbours": {"Au1": "1 Ga at 2.66 Å, 5 Bi (2 at 2.88, 2 at 2.91 and 1 at 3.02 Å) and 2 Au at 3.21 Å", "Au2": "2 Ga at 2.61 Å (108° apart), 4 Bi (1 at 2.87, 1 at 2.98 and 2 at 3.00 Å) and 3 Au (1 at 3.06 and 2 at 3.21 Å)", "Ga": "6 Au (4 at 2.61 and 2 at 2.66 Å)", "Bi1": "4 Au at 3.00 Å [square]", "Bi2": "3 Au (1 at 2.87 and 2 at 2.91 Å) and 1 Bi at 3.32 Å", "Bi3": "4 Au (2 at 2.88, 1 at 2.98 and 1 at 3.02 Å) and 1 Bi at 3.32 Å"}, "shortest_distances_of_other_pairs_Å": {"Ga–Bi": 3.62}, "lowest_mixture_of_other_formulas": [{"formula": "AuBi2", "space_group": "Pa-3", "share_of_atoms": 0.75, "formation_energy_eV_per_atom": -0.003, "structure_is_by_analogy": true}, {"formula": "Au3Ga2", "space_group": "Pnma", "share_of_atoms": 0.25, "formation_energy_eV_per_atom": -0.177, "structure_is_from": "Alexandria"}], "energy_above_that_mixture_meV_per_atom": 89}, "notes_on_the_results": {"notes": ["DFT reaches this structure both by itself and after a learned potential has taken the relaxation's first steps. No distortion of lower symmetry was looked for, except any that an order of spins or orbitals brings, so the crystal may be unstable against one.", "No lower state came from starting with parallel spins."], "on_the_method": {"known_error": "On compounds with a large volume per atom in our tests, it missed measured formation enthalpies by 0.06 eV per atom and volumes by 1.7% on average. Its competing phases and elements may have used any of our builds. Put on one zero, their energies agreed within 0.13 meV per atom in nine of ten, but about one magnetic run in fifty ended in another state."}}, "run_times": {"relaxation_and_ground_state": ["The learned potential PET-MAD, first guess at the structure, which DFT may not use (10 atoms): 12 s on 4 vCPUs (AMD EPYC).", "Our DFT code, r²SCAN+rVV10 single point, 2 runs (10 atoms, 36 k-points, spin-polarised): 27 to 28 s each on 4 vCPUs (Intel Xeon).", "Our DFT code, r²SCAN+rVV10 single point, 4 runs (10 atoms): from 6 s (162 k-points, light settings) to 17 s (360 k-points) on 16 vCPUs (Intel Xeon), summing to 50 s.", "Our DFT code, r²SCAN+rVV10 relaxation, 4 runs (10 atoms): from 23 s (60 k-points, 7 steps) to 59 s (360 k-points, 7 steps) on 16 vCPUs (Intel Xeon), summing to 2.8 min.", "Our DFT code, r²SCAN+rVV10 single point with band energies (10 atoms, 200 k-points, bands at 241 k-points): 22 s on 16 vCPUs (Intel Xeon).", "Our DFT code, r²SCAN+rVV10 single point with density of states (10 atoms, 80 k-points, 640-point k-mesh for the density of states): 10 s on 16 vCPUs (Intel Xeon).", "Our DFT code, r²SCAN+rVV10+SOC single point with density of states (10 atoms, 80 k-points, 640-point k-mesh for the density of states): 66 s on 16 vCPUs (Intel Xeon).", "Together these used 88 vCPU-minutes."]}}